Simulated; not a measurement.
{"formula": "Y12In3Al", "space_group": "P4/mmm", "property": "magnetic moments under pressure", "method": {"name": "r²SCAN, from cells of slightly less and more volume with the shape and atoms relaxed, at 0 K", "program": "dft", "known_error": "In our tests of r²SCAN on three strongly magnetic metals, the net moment's fall with pressure was within 12% of the measured one in two of them, but three times too small in YFe₂, and in 29 crystals whose d ln m/d ln V was 1 or more, another meta-GGA found no magnetic order in half, and typically differed by a factor of two in the rest."}, "notes": ["The remaining notes are on the crystal's structure and ground state.", "r²SCAN can give a metal moments that are too large, or that the real one lacks, and can choose the wrong order."], "structure": {"cell": {"a": 4.857, "c": 19.426}, "sites": [["Y", "1a", 0, 0, 0], ["Y", "1b", 0, 0, 0.5], ["Y", "2g", 0, 0, 0.2518], ["Y", "4i", 0, 0.5, 0.1259], ["Y", "4i", 0, 0.5, 0.3782], ["In", "1c", 0.5, 0.5, 0], ["In", "2h", 0.5, 0.5, 0.2515], ["Al", "1d", 0.5, 0.5, 0.5]], "relaxed_in": "r²SCAN", "starting_structure": "a calculated one from the Alexandria database"}, "values": {"log_moment_slope_with_log_volume": 0.87, "hydrostatic_bulk_modulus_GPa": 49.0}, "ground_state": {"method": "r²SCAN", "program": "dft", "energy_above_hull_meV_per_atom": 43, "magnetic_order": "ferromagnetic"}, "notes_on_the_results": {"notes": ["With 2% less and more volume (steps of 0.02 in ln V), and the shape and atoms relaxed, in the same magnetic order, the pressure changes by +1.02 and −0.94 GPa, which is a bulk modulus of 49.0 GPa. Each 1% of volume changes a by 0.34% and c by 0.33%.", "The integral of the spin density's size, which is 0.48 μB per atom, changes by −1.78% when squeezed and by +1.69% when stretched, so d ln m/d ln V is 0.87. The net moment changes by −0.106 and +0.101 μB per formula unit."]}, "run_times": {"this_property": ["r²SCAN relaxation in a fixed cell, 5 runs (16 atoms, 196 k-points, spin-polarised): from 15 s (1 step) to 71 s (3 steps) on 16 vCPUs, summing to 4.1 min."]}}